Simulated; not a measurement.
{"formula": "Pb2MgCl6", "space_group": "P4_2/mnm", "property": "refractive index and optical absorption", "method": {"name": "r²SCAN with spin–orbit coupling, by independent particles, with the shift that would give HSE06's gap without the coupling, and without excitons, local fields or phonons", "program": "dft", "known_error": "In our tests it missed 15 measured gaps of compounds of Tl, Pb or Bi by 0.4 eV on average, mostly too low, and eight refractive indices were 4% too high."}, "notes": ["Each transition is smeared by 0.1 eV, which limits how well an onset is placed.", "If this is a halide perovskite, its gap with the coupling is far too narrow: in our tests by 0.5 eV with germanium, and in static cubic cells by 1.1 to 2.1 with tin and 1.5 with lead.", "The remaining notes are on the crystal's structure and ground state.", "Without spin–orbit coupling, the gap in r²SCAN+rVV10 of a halide of Tl or Pb is typically about 10% too narrow.", "With spin–orbit coupling a gap in r²SCAN+rVV10 is usually too narrow, so it needn't be nearer the real one than the gap without."], "structure": {"cell": {"a": 6.446, "c": 12.471}, "sites": [["Pb", "4e", 0, 0, 0.3341], ["Mg", "2a", 0, 0, 0], ["Cl", "4f", 0.2777, 0.2777, 0], ["Cl", "8j", 0.3135, 0.3135, 0.3521]], "relaxed_in": "r²SCAN+rVV10", "starting_structure": "a calculated one from the Alexandria database"}, "values": {"refractive_index_at_long_wavelengths": 1.96, "electronic_permittivity": 3.85, "refractive_index_at_589_nm": 2.03, "refractive_index_at_589_nm_by_polarisation": {"across c": 2.02, "along c": 2.07}, "birefringence_at_long_wavelengths": 0.052, "birefringence_at_589_nm": 0.054, "abbe_number": 18, "onset_of_direct_absorption_at_1_per_μm_eV": 3.93, "onset_above_band_gap_eV": 0.1, "onset_of_direct_absorption_at_10_per_μm_eV": 4.16, "direct_absorption_at_589_nm_per_μm": 0, "efficiency_of_an_ideal_solar_cell_0.5_μm_thick_by_direct_absorption_percent": 0.1}, "ground_state": {"method": "r²SCAN+rVV10", "program": "dft", "energy_above_hull_meV_per_atom": 76, "magnetic_order": "none"}, "notes_on_the_results": {"notes": ["Every transition is moved up by 0.49 eV, which without the coupling would make the least direct gap 4.60 eV, as in HSE06. The coupling narrows r²SCAN's least direct gap by 0.70 eV, to 3.40 eV, which the shift makes 3.89 eV. It narrows r²SCAN's band gap by 0.70 eV, and the same change turns the 4.54 eV in HSE06 into 3.83 eV.", "The polarisations' onsets lie close together: their spread, from where one reaches 1 per μm to where all do, is 0.05 eV.", "Up to 11 eV, the mean ε₂, smoothed by 0.1 eV, has peaks of 3.6 at 4.5 eV, 5.0 at 5.9 eV and 4.4 at 7.2 eV.", "Without the coupling, by the same functional and shift, absorption would reach 1 per μm at 4.80 eV, which is 0.26 eV above its band gap of 4.54 eV; the spread between polarisations would be 0.12 eV; the index at 589 nm would be 1.98; the Abbe number would be 22.8; a film's efficiency would be 0.0%."]}, "run_times": {"this_property": ["r²SCAN single point, 2 runs (18 atoms): 9 s (16 k-points) and 16 s (72 k-points) on 4 vCPUs (Intel Xeon).", "r²SCAN single point with band energies, 2 runs (18 atoms, 16 k-points): 15 s (bands at 31 k-points) and 16 s (bands at 28 k-points) on 16 vCPUs (Intel Xeon).", "r²SCAN single point with band energies (18 atoms, 16 k-points, bands at 7 k-points): 11 s on 4 vCPUs (Intel Xeon).", "HSE06 single point with band energies (18 atoms, 18 k-points, bands at 7 k-points): 18 s on 16 vCPUs (Intel Xeon).", "r²SCAN+SOC single point with band energies (18 atoms, 16 k-points, with a search for the band edges over many further k-points): 14 s on 16 vCPUs (Intel Xeon).", "r²SCAN+SOC single point with independent-particle optics (18 atoms, 32 k-points, 2,048-point k-mesh for the optics, 344 bands): 21 min on 16 vCPUs (Intel Xeon).", "r²SCAN single point with independent-particle optics (18 atoms, 32 k-points, 2,048-point k-mesh for the optics, 172 bands): 66 s on 16 vCPUs (Intel Xeon).", "r²SCAN single point with independent-particle optics (18 atoms, 36 k-points, 18-point k-mesh for the optics, 172 bands, k·p interpolation between the k-points): 39 s on 4 vCPUs (AMD EPYC).", "Together these used 6.4 vCPU-hours."]}}